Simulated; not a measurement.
{"material": "amorphous Sr₀.₉Hf₀.₁O₁.₁ on monolayer WS₂", "family": "amorphous insulators on monolayer channels", "design": {"channel": "WS2", "host": "Sr", "guest": "Hf", "share": 0.1, "nitrogen": 0}, "what": "one periodic stack of partly crystallised Sr₀.₉Hf₀.₁O₁.₁ and monolayer WS₂, with two interfaces", "formula": "Hf5Sr47W12H8O61S24", "method": "A stack is periodic, with one perfect trigonal prismatic sheet of 12 formula units between the two faces of a film of the insulator. The film was melted and quenched alone by the learned potential PET-MAD, with every mass set to 25 u, and four hydrogens on each face, which extra anions balance (two H₂O in an oxide). Restraints kept it within 21 Å, the anions apart, and each hydrogen on an anion near its face. That potential, with D3's dispersion, laid the sheet on the film and set the stack's height. Then r²SCAN+rVV10 relaxed its atoms for up to about eight steps at Γ, and r²SCAN at one other k-point lined up the sheet and the film's middle by the potentials at their atoms. The insulator's edges are medians over 6 cells of the glass alone, which PET-MAD quenched and r²SCAN relaxed. They are from PBE0 with 1/ε∞ of exact exchange, in one snapshot of PET-MAD's zero-point and 300 K vibrations. The sheet is cut from the 2H crystal, as r²SCAN+rVV10 relaxes that. Its edges are the free sheet's in HSE06, each moved as spin–orbit coupling moves r²SCAN's. The code is our DFT code, but for the crystal, the spin–orbit shifts and the glass's ε∞, which are VASP's.", "check_against_measurements": {"summary": "This method failed its check, against 20 barriers for holes by photoemission on MoS₂ and WS₂ of one or more layers. A change of insulator was 1.31 eV off (root mean square), where 0.5 was allowed and predicting no change gives 1.28. The values were 1.0 eV off, and the worst, one each of TiO₂ and ZnO, 2.5 eV. Three changes of channel on silica were 0.95 eV off, against 0.57. Six conduction edges by internal photoemission were from 0.4 eV too low to 1.4 eV too high. These figures are from before hydrogen was tethered to the anions in the melt. The channel's gap, which the barrier for electrons subtracts, is unchecked, as are the density, the permittivity and the bonds.", "properties": {}}, "caveats": ["The barriers rest on the dipoles of the film's faces, which the potential and the assumed amount of hydrogen set, and the standard errors leave that out. The potential feels no long-range field, and nothing keeps a film unpolarised. So a stack's barriers are for the film's middle, between faces whose own can differ by 2 eV. An insulator that is grown on a sheet may meet it quite differently, and its screening of the sheet's gap isn't included.", "A stack has a gap if r²SCAN gives it over 0.3 eV at its one k-point. The others are averaged in, and the mean is unsound if they are the majority.", "By our own rule, a cell is partly crystallised if its cations' strongest Bragg peak is over half a perfect crystal's. Glassy ones have 0.15 to 0.4 of it, and some lie between.", "The hybrid's gaps of these glasses can miss those of real films by about 2 eV either way. Silica's is 9.9 eV against a measured 8.9 (Afanas'ev and Stesmans, 2000).", "The quick quench leaves defects in some films, such as molecules of water, or silicon with under four anions."], "this_stack": {"electron_barrier_ev": null, "hole_barrier_ev": null, "r2scan_gap_at_one_k_point_ev": 0.075}, "mean_of_all_stacks": {"electron_barrier_ev": null, "hole_barrier_ev": null, "percent_with_a_gap": 25.0}, "partly_crystallised": true, "strongest_bragg_peak_of_the_cations": 0.751, "closest_pair_across_without_hydrogen": {"atoms": "S–O", "angstrom": 2.95}, "hydrogens_on_no_anion": 0, "oxygens_with_two_or_more_hydrogens": 0, "quench_ps": 15.9, "structure_from_learned_potential": {"lattice_angstrom": [[10.97, 0.0, 0.0], [-5.485, 9.5, 0.0], [0.0, 0.0, 27.042]], "sites_fractional": [["W", 0.1866, 0.672, 0.0505], ["S", 0.8515, 0.3377, 0.9945], ["S", 0.8523, 0.3383, 0.1093], ["W", 0.3534, 0.0053, 0.0498], ["S", 0.0188, 0.6715, 0.9937], ["S", 0.0201, 0.672, 0.1087], ["W", 0.1849, 0.1727, 0.0499], ["S", 0.8534, 0.84, 0.9929], ["S", 0.8519, 0.8383, 0.1085], ["W", 0.3515, 0.5053, 0.0498], ["S", 0.018, 0.1733, 0.9934], ["S", 0.0202, 0.1727, 0.1089], ["W", 0.5203, 0.8393, 0.0503], ["S", 0.1845, 0.5047, 0.9927], ["S", 0.1873, 0.5071, 0.1084], ["W", 0.5195, 0.3391, 0.0494], ["S", 0.1852, 0.005, 0.9926], ["S", 0.1863, 0.006, 0.1074], ["W", 0.6871, 0.6718, 0.05], ["S", 0.352, 0.3389, 0.9917], ["S", 0.3519, 0.3394, 0.1066], ["W", 0.853, 0.0061, 0.0511], ["S", 0.5205, 0.6728, 0.9928], ["S", 0.5191, 0.6701, 0.1071], ["W", 0.6857, 0.1712, 0.0511], ["S", 0.3541, 0.8383, 0.9926], ["S", 0.353, 0.8394, 0.1078], ["W", 0.8524, 0.5048, 0.0511], ["S", 0.5199, 0.1717, 0.9923], ["S", 0.5188, 0.1729, 0.1073], ["W", 0.0186, 0.8382, 0.0508], ["S", 0.6872, 0.5056, 0.992], ["S", 0.6856, 0.5052, 0.1072], ["W", 0.0197, 0.3393, 0.0517], ["S", 0.6871, 0.0059, 0.9928], ["S", 0.6859, 0.0049, 0.1086], ["O", 0.0319, 0.6115, 0.7961], ["Sr", 0.262, 0.6895, 0.6145], ["Sr", 0.0868, 0.5454, 0.4979], ["Sr", 0.1887, 0.0443, 0.8696], ["O", 0.4883, 0.7475, 0.6525], ["O", 0.4886, 0.1322, 0.2565], ["O", 0.8595, 0.4404, 0.6963], ["Sr", 0.3967, 0.7888, 0.8413], ["O", 0.3707, 0.9657, 0.3577], ["O", 0.3441, 0.2368, 0.7045], ["O", 0.6479, 0.6134, 0.4908], ["Sr", 0.592, 0.0211, 0.6126], ["Sr", 0.8967, 0.0285, 0.3525], ["O", 0.9999, 0.3129, 0.5479], ["O", 0.5015, 0.7917, 0.2095], ["Sr", 0.109, 0.497, 0.7338], ["Sr", 0.3636, 0.1837, 0.2032], ["O", 0.0009, 0.2681, 0.3107], ["Sr", 0.7374, 0.2053, 0.2715], ["O", 0.9986, 0.9999, 0.2701], ["Sr", 0.2161, 0.7171, 0.3796], ["O", 0.3427, 0.9424, 0.5819], ["O", 0.651, 0.9385, 0.5412], ["O", 0.6132, 0.4732, 0.7384], ["O", 0.9933, 0.9589, 0.4844], ["Sr", 0.9317, 0.6706, 0.6553], ["O", 0.9942, 0.5543, 0.3363], ["Sr", 0.4244, 0.2007, 0.5462], ["O", 0.1396, 0.7984, 0.4632], ["Sr", 0.7658, 0.5316, 0.544], ["Sr", 0.4635, 0.1794, 0.7708], ["Sr", 0.2245, 0.0299, 0.3101], ["Sr", 0.2442, 0.3528, 0.5793], ["Sr", 0.1297, 0.1647, 0.7497], ["Sr", 0.6079, 0.3336, 0.6624], ["O", 0.1644, 0.8031, 0.2473], ["O", 0.0033, 0.5758, 0.585], ["Sr", 0.5869, 0.6934, 0.5774], ["O", 0.6422, 0.944, 0.7985], ["O", 0.8452, 0.4481, 0.4713], ["O", 0.0103, 0.2856, 0.7814], ["Sr", 0.8206, 0.854, 0.7768], ["O", 0.0744, 0.9456, 0.7942], ["Sr", 0.0847, 0.8808, 0.5464], ["Sr", 0.59, 0.0412, 0.3914], ["O", 0.6679, 0.962, 0.3133], ["O", 0.5009, 0.7917, 0.4282], ["O", 0.503, 0.4405, 0.6075], ["Sr", 0.4652, 0.851, 0.7283], ["O", 0.7198, 0.306, 0.5852], ["Hf", 0.7955, 0.5059, 0.7671], ["O", 0.8361, 0.1726, 0.6386], ["O", 0.905, 0.7123, 0.7375], ["O", 0.8504, 0.7669, 0.5931], ["O", 0.3908, 0.5841, 0.881], ["O", 0.2755, 0.2657, 0.2734], ["O", 0.4799, 0.4527, 0.3807], ["O", 0.1556, 0.448, 0.4269], ["Sr", 0.0873, 0.5351, 0.2614], ["Sr", 0.4082, 0.536, 0.4634], ["Sr", 0.2426, 0.3902, 0.3505], ["O", 0.3283, 0.623, 0.3087], ["O", 0.8374, 0.1203, 0.428], ["Sr", 0.4014, 0.5391, 0.2322], ["O", 0.5314, 0.0904, 0.6927], ["Sr", 0.433, 0.501, 0.691], ["Sr", 0.9479, 0.6021, 0.8797], ["O", 0.8268, 0.4615, 0.245], ["Sr", 0.4145, 0.87, 0.4995], ["O", 0.7605, 0.5892, 0.8291], ["O", 0.1943, 0.814, 0.8868], ["Sr", 0.8108, 0.1753, 0.8403], ["O", 0.5287, 0.4207, 0.2062], ["Sr", 0.9076, 0.3637, 0.3889], ["Sr", 0.5735, 0.3904, 0.2989], ["O", 0.3276, 0.6131, 0.5399], ["Sr", 0.9195, 0.0112, 0.6222], ["O", 0.6617, 0.2958, 0.3643], ["Hf", 0.048, 0.8907, 0.4211], ["Hf", 0.9366, 0.3654, 0.6094], ["Hf", 0.1133, 0.8016, 0.7647], ["O", 0.9081, 0.0117, 0.7107], ["Sr", 0.5639, 0.7102, 0.3505], ["Sr", 0.7508, 0.8842, 0.2358], ["Sr", 0.7274, 0.5367, 0.417], ["O", 0.3191, 0.9114, 0.7862], ["O", 0.1295, 0.4363, 0.6462], ["O", 0.3572, 0.5941, 0.7688], ["Sr", 0.5069, 0.5058, 0.8189], ["O", 0.8412, 0.7995, 0.3985], ["O", 0.1649, 0.0966, 0.5959], ["O", 0.3209, 0.262, 0.8272], ["O", 0.5104, 0.1196, 0.4783], ["O", 0.1476, 0.0957, 0.3947], ["O", 0.0806, 0.8291, 0.3568], ["O", 0.866, 0.133, 0.2186], ["O", 0.6728, 0.6566, 0.2831], ["Sr", 0.0775, 0.2033, 0.4681], ["O", 0.1718, 0.784, 0.6947], ["Sr", 0.9167, 0.7026, 0.2953], ["Sr", 0.283, 0.0284, 0.6577], ["Hf", 0.0539, 0.2073, 0.2491], ["Sr", 0.796, 0.1694, 0.724], ["Sr", 0.4224, 0.8889, 0.2772], ["O", 0.9725, 0.3941, 0.8888], ["O", 0.7214, 0.3045, 0.7917], ["Sr", 0.1681, 0.3688, 0.8532], ["Sr", 0.4114, 0.2065, 0.4166], ["O", 0.9968, 0.1083, 0.8747], ["O", 0.3195, 0.2927, 0.4942], ["O", 0.1569, 0.3914, 0.214], ["Sr", 0.7532, 0.2029, 0.5026], ["Sr", 0.7419, 0.8662, 0.471], ["H", 0.7978, 0.456, 0.2111], ["H", 0.4888, 0.818, 0.177], ["H", 0.1543, 0.8134, 0.2125], ["H", 0.6202, 0.4844, 0.1935], ["H", 0.2119, 0.8111, 0.9216], ["H", 0.9657, 0.0873, 0.9085], ["H", 0.4144, 0.589, 0.9155], ["H", 0.9656, 0.3736, 0.9237]]}, "structure_after_r2scan": {"lattice_angstrom": [[10.97, 0.0, 0.0], [-5.485, 9.5, 0.0], [0.0, 0.0, 27.042]], "sites_fractional": [["W", 0.2009, 0.7027, 0.0526], ["S", 0.8663, 0.3689, 0.9967], ["S", 0.8672, 0.3693, 0.1122], ["W", 0.368, 0.0366, 0.0521], ["S", 0.0318, 0.7011, 0.9955], ["S", 0.0341, 0.7029, 0.111], ["W", 0.1989, 0.2034, 0.0522], ["S", 0.8676, 0.8709, 0.9946], ["S", 0.8663, 0.8687, 0.1109], ["W", 0.3657, 0.5365, 0.052], ["S", 0.0328, 0.2046, 0.9954], ["S", 0.0343, 0.203, 0.1118], ["W", 0.5346, 0.8701, 0.0526], ["S", 0.1985, 0.5355, 0.9946], ["S", 0.2019, 0.5379, 0.1113], ["W", 0.5351, 0.3711, 0.0521], ["S", 0.1997, 0.0359, 0.9945], ["S", 0.1996, 0.0357, 0.1098], ["W", 0.7018, 0.702, 0.052], ["S", 0.3667, 0.3696, 0.9941], ["S", 0.3663, 0.3707, 0.1094], ["W", 0.8677, 0.0372, 0.0533], ["S", 0.5349, 0.7037, 0.9945], ["S", 0.535, 0.7013, 0.1094], ["W", 0.7006, 0.2017, 0.0536], ["S", 0.3685, 0.8698, 0.9948], ["S", 0.3672, 0.8704, 0.1103], ["W", 0.8659, 0.5357, 0.0536], ["S", 0.5357, 0.2034, 0.9947], ["S", 0.5345, 0.2038, 0.11], ["W", 0.0322, 0.8687, 0.0526], ["S", 0.7018, 0.536, 0.9941], ["S", 0.6999, 0.5363, 0.1108], ["W", 0.0349, 0.3702, 0.0541], ["S", 0.7017, 0.0372, 0.9949], ["S", 0.7005, 0.035, 0.1115], ["O", 0.0321, 0.5978, 0.7947], ["Sr", 0.2566, 0.6767, 0.6134], ["Sr", 0.0806, 0.5338, 0.498], ["Sr", 0.189, 0.0289, 0.8648], ["O", 0.4845, 0.7379, 0.6508], ["O", 0.4758, 0.1282, 0.256], ["O", 0.856, 0.4273, 0.6954], ["Sr", 0.3976, 0.7719, 0.838], ["O", 0.3671, 0.9703, 0.3576], ["O", 0.3438, 0.2256, 0.7021], ["O", 0.6447, 0.6044, 0.4889], ["Sr", 0.5874, 0.0058, 0.6118], ["Sr", 0.8913, 0.026, 0.352], ["O", 0.9953, 0.3009, 0.5463], ["O", 0.491, 0.7886, 0.2095], ["Sr", 0.1061, 0.483, 0.7314], ["Sr", 0.3729, 0.2057, 0.203], ["O", 0.9931, 0.2682, 0.3084], ["Sr", 0.7263, 0.1984, 0.2725], ["O", 0.99, 0.0003, 0.2695], ["Sr", 0.2148, 0.7103, 0.3813], ["O", 0.3378, 0.93, 0.58], ["O", 0.6444, 0.9259, 0.5384], ["O", 0.612, 0.4594, 0.7387], ["O", 0.9864, 0.9466, 0.4814], ["Sr", 0.9286, 0.6587, 0.6536], ["O", 0.9819, 0.5525, 0.3405], ["Sr", 0.4198, 0.1879, 0.5455], ["O", 0.1319, 0.7879, 0.4602], ["Sr", 0.7597, 0.5193, 0.5439], ["Sr", 0.4631, 0.1674, 0.7687], ["Sr", 0.2174, 0.0283, 0.3068], ["Sr", 0.2427, 0.3431, 0.5791], ["Sr", 0.1266, 0.1505, 0.746], ["Sr", 0.6045, 0.32, 0.6611], ["O", 0.1508, 0.7914, 0.2487], ["O", 0.9975, 0.5622, 0.5836], ["Sr", 0.5843, 0.6823, 0.5767], ["O", 0.6404, 0.9299, 0.7962], ["O", 0.838, 0.4348, 0.4705], ["O", 0.0089, 0.2706, 0.7791], ["Sr", 0.8159, 0.8395, 0.7724], ["O", 0.0693, 0.9326, 0.7913], ["Sr", 0.0797, 0.8691, 0.5441], ["Sr", 0.5845, 0.0327, 0.3927], ["O", 0.6587, 0.9544, 0.3118], ["O", 0.491, 0.781, 0.4253], ["O", 0.502, 0.4322, 0.6066], ["Sr", 0.4582, 0.8391, 0.7263], ["O", 0.7151, 0.2939, 0.5838], ["Hf", 0.7951, 0.49, 0.7656], ["O", 0.8307, 0.1596, 0.6365], ["O", 0.9029, 0.6967, 0.7364], ["O", 0.8482, 0.7565, 0.5909], ["O", 0.3925, 0.5708, 0.8818], ["O", 0.2654, 0.2652, 0.2705], ["O", 0.4763, 0.4443, 0.3784], ["O", 0.1492, 0.4379, 0.4261], ["Sr", 0.0715, 0.5268, 0.2642], ["Sr", 0.4033, 0.5254, 0.4632], ["Sr", 0.2354, 0.3804, 0.3512], ["O", 0.3171, 0.6159, 0.3088], ["O", 0.83, 0.1103, 0.427], ["Sr", 0.3902, 0.5366, 0.233], ["O", 0.5265, 0.0762, 0.6912], ["Sr", 0.4324, 0.4873, 0.6909], ["Sr", 0.9524, 0.5853, 0.8775], ["O", 0.8096, 0.456, 0.2501], ["Sr", 0.4099, 0.8575, 0.4998], ["O", 0.7623, 0.5702, 0.8295], ["O", 0.1956, 0.8007, 0.8881], ["Sr", 0.8127, 0.1611, 0.8376], ["O", 0.5463, 0.4403, 0.2053], ["Sr", 0.9022, 0.3545, 0.3904], ["Sr", 0.5659, 0.3793, 0.3018], ["O", 0.3244, 0.6024, 0.5384], ["Sr", 0.9175, 0.0018, 0.6189], ["O", 0.6584, 0.2826, 0.3618], ["Hf", 0.0425, 0.8825, 0.4185], ["Hf", 0.9316, 0.3525, 0.6079], ["Hf", 0.1099, 0.7877, 0.763], ["O", 0.9053, 0.9993, 0.7074], ["Sr", 0.5576, 0.7013, 0.3493], ["Sr", 0.7412, 0.8816, 0.2356], ["Sr", 0.7241, 0.526, 0.4172], ["O", 0.3142, 0.8989, 0.7865], ["O", 0.1241, 0.4232, 0.6443], ["O", 0.354, 0.5804, 0.7696], ["Sr", 0.5111, 0.4931, 0.8192], ["O", 0.8387, 0.7885, 0.3923], ["O", 0.1639, 0.0869, 0.5931], ["O", 0.3217, 0.25, 0.8248], ["O", 0.5046, 0.1067, 0.4763], ["O", 0.1382, 0.0878, 0.3922], ["O", 0.0904, 0.8274, 0.3548], ["O", 0.8584, 0.1306, 0.2159], ["O", 0.6587, 0.6468, 0.2774], ["Sr", 0.0719, 0.1933, 0.4688], ["O", 0.1712, 0.7705, 0.6937], ["Sr", 0.9066, 0.7008, 0.2986], ["Sr", 0.2778, 0.0151, 0.6558], ["Hf", 0.0461, 0.2059, 0.2475], ["Sr", 0.7923, 0.1546, 0.7217], ["Sr", 0.4108, 0.8826, 0.2781], ["O", 0.9742, 0.3763, 0.889], ["O", 0.7218, 0.2888, 0.7901], ["Sr", 0.1726, 0.3596, 0.8482], ["Sr", 0.4022, 0.1945, 0.4168], ["O", 0.0085, 0.1042, 0.8767], ["O", 0.3166, 0.2809, 0.492], ["O", 0.1464, 0.3903, 0.2107], ["Sr", 0.7469, 0.1897, 0.5032], ["Sr", 0.7359, 0.8547, 0.469], ["H", 0.7627, 0.4551, 0.2196], ["H", 0.4731, 0.8256, 0.1799], ["H", 0.1409, 0.8039, 0.2139], ["H", 0.619, 0.5268, 0.2213], ["H", 0.2178, 0.8007, 0.9226], ["H", 0.9751, 0.0866, 0.9104], ["H", 0.4154, 0.5764, 0.9163], ["H", 0.9756, 0.3523, 0.9231]]}, "definitions": "The barrier for holes is the channel's valence edge less the insulator's, and that for electrons is the insulator's conduction edge less the channel's. By our own rule, the glass's valence edge passes over one filled level for every 20 anions, which in oxides usually puts it 0.2 to 0.7 eV under the highest, and with nitrogen can put it further. Its conduction edge passes over up to as many empty levels that are spread over fewer than ten atoms.", "notes_on_the_results": {"why_null": "Most of this design's stacks have no gap, so charge can cross their interfaces and pin the line-up. The mean barriers are left null, as are those of each stack with no gap."}, "run_times": ["r²SCAN and HSE06 on the channel in our DFT code, 2 runs (3 to 12 atoms): 22 to 28 s each on 16 vCPUs (AMD EPYC, Intel Xeon).", "melt, quench and vibrations of the glass with PET-MAD, 6 runs (101 atoms): 1,676 to 2,300 s each on 4 vCPUs (AMD EPYC).", "r²SCAN relaxation of the glass in our DFT code, 6 runs (101 atoms): 177 to 841 s each on 16 vCPUs (AMD EPYC, Intel Xeon).", "levels of the glass in our DFT code, once with HSE06 and twice with dielectric-dependent PBE0, 6 runs (101 atoms): 343 to 784 s each on 16 vCPUs (AMD EPYC).", "melt and quench of the film with PET-MAD, 16 runs (121 atoms): 1,746 to 2,391 s each on 4 vCPUs (AMD EPYC).", "relaxation of the sheet on the film with PET-MAD and D3, 16 runs (157 atoms): 181 to 822 s each on 4 vCPUs (AMD EPYC, Intel Xeon).", "r²SCAN+rVV10 relaxation of the stack in our DFT code, 16 runs (157 atoms): 100 to 412 s each on 16 vCPUs (AMD EPYC, Intel Xeon)."]}